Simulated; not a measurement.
{"formula": "Ca12Rh5", "space_group": "I4/m", "property": "optical response and colour of a metal", "method": {"name": "r²SCAN", "program": "dft", "known_error": "In our tests on 21 metals, its reflectance near 633 nm missed the measured one by 4 percentage points in the median, but by 19 to 28 in copper, TiN and AuAl₂, and in an earlier test by 38 in VN."}, "notes": ["The spectrum is that of independent particles, without local fields or spin–orbit coupling. The free electrons' damping isn't calculated, but taken as 0.1 eV. The transitions between bands are smeared by 0.1 eV, and their lifetimes, which would smooth peaks and dips, are left out.", "A reflectance is a flat surface's at normal incidence, and the colour is that of its mirror reflection in daylight. They and ε are means over polarisations. The film is free-standing and has that mean ε, and the sunlight is AM1.5G. The sphere is far smaller than the wavelength, and a value for a range is a mean over photon energy.", "The lowest plasmon is taken as the first energy at which ε₁ rises through zero with an ε₂ under 2, or under 5 if that zero is sharp. The strongest peak of energy loss can lie far higher. Over 8 eV ε₁ often grazes zero, so the plasmon can be many eV wide, and another zero could have counted. Its energy hasn't been tested against measurement."], "structure": {"cell": {"a": 11.578, "c": 6.68}, "sites": [["Ca", "8h", 0.0582, 0.3756, 0], ["Ca", "16i", 0.1126, 0.822, 0.2531], ["Rh", "2a", 0, 0, 0], ["Rh", "8h", 0.193, 0.5965, 0]], "relaxed_in": "r²SCAN", "starting_structure": "a calculated one from the Open Quantum Materials Database"}, "values": {"unscreened_plasma_energy_of_free_electrons_eV": 2.24, "least_unscreened_plasma_energy_over_polarisations_eV": 2.13, "polarisation_of_plasmon_and_onset": "along c", "lowest_plasmon_eV": 9.43, "interband_onset_eV": null, "reflectance_percent": {"450 nm": 52, "550 nm": 51, "633 nm": 53, "650 nm": 55}, "permittivity_at_633_nm": {"ε1": -3.3, "ε2": 13}, "interband_ε2": {"0.5 eV": 38, "0.75 eV": 35, "1 eV": 34, "1.25 eV": 30, "1.5 eV": 21, "2 eV": 13, "3 eV": 7.7, "5 eV": 3.3}, "plasmonic_quality_−ε1/ε2_at_633_nm": 0.25, "colour_CIELAB": {"L*": 77, "a*": 0, "b*": 0, "C*": 0}, "sunlight_absorbed_by_an_opaque_piece_percent": 44, "daylight_through_a_10_nm_film_percent": 33, "width_of_hyperbolic_range_eV": 0.0, "absorption_of_a_small_sphere_in_water_um2_per_um3": {"400 to 700 nm": 25, "700 to 1350 nm": 6.1}, "mean_interband_ε2_from_800_to_2500_nm": 31}, "ground_state": {"method": "r²SCAN", "program": "dft", "energy_above_hull_meV_per_atom": 69, "magnetic_order": "none"}, "notes_on_the_results": {"notes": ["The free electrons' plasma energy is 2.24 eV (2.1 across c and 2.5 along c). The plasmon is given for light polarised along c, where the crystal conducts best. That polarisation's ε₁ first rises through zero at 0.57 eV, but with an ε₂ of 41 that is too damped to count as a plasmon. The lowest zero that is sharp, or has little loss, is the plasmon at 9.43 eV.", "Up to 8 eV, the mean ε₂ of the transitions between bands has a local peak of 6.6 at 4.0 eV. For light polarised along c, the ε₂ of the transitions between bands is already over 1 at 0.3 eV, the lowest energy that is looked at, so no onset is given. A clear window, in which it stays under 1 just above the plasmon, is looked for only where the plasmon lies under 5 eV.", "At 633 nm, depending on the polarisation, it reflects 52% across c and 55% along c, a contrast of 3 points.", "Between 0.5 and 5 eV, a small sphere of it in water absorbs with its most prominent peak at 3.41 eV, where its cross-section for each volume is 69 μm² per μm³ and ε is −2.3 + 5.0i. By 5 eV that cross-section has risen further, to 122. The sphere's plasmon needs ε₁ near −3.5 and a small ε₂.", "From 0.40 eV to 0.56 eV, ε₁ is negative for one polarisation and positive for another. But to count as hyperbolic it has to be larger in size than ε₂ in both, and no such range is 0.05 eV wide. Within that stretch it comes nearest at 0.48 eV, where ε is 5.3 + 42i across c and −6.8 + 47i along c."]}, "run_times": {"this_property": ["r²SCAN single point with independent-particle optics (17 atoms, 160 k-points, 80-point k-mesh for the optics, 311 bands, k·p interpolation between the k-points): 76 s on 16 vCPUs (Intel Xeon)."]}}